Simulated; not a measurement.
{"series": "HfO2 with n Y on cation sites and n Nb on cation sites, in a cell of 32 formula units, stress-free", "what_changes": "the number n", "about": "These values are gathered from the members' own records, and the series may have further members that aren't given here. A pair of members is compared in the methods that have both. The methods disagree on it if two put it in opposite orders, each by more than any stated margin, and it's otherwise too close to tell if one is within that margin. Signs are counted likewise. A percentage is null where the mean size is within the margin. Agreement between methods doesn't show that they're right.", "quantities": [{"quantity": "the monoclinic (P2₁/c) phase's energy over the polar phase's, in meV per formula unit", "methods_and_checks": ["DFT, from structures that the learned potential PET-MAD proposed. Each semilocal functional has its own relaxations, and any other method is a single point on those of r²SCAN+rVV10. The nearest checks against measurements follow, for r²SCAN+rVV10. The tetragonal phase's energy over the monoclinic's at 0 K, against the heats of that change in hot HfO2 and ZrO2: 28% too high on 2 values (mark 30%); the change is 98% off. This missed our marks. Whether the dopants with which one lab found a high remanent polarisation (Y, La, Sr, Ba, Nd, Sm and Er) favour polar over monoclinic HfO2, at 6.25%, more than those with a low one (Al, Ga, In, Mg, Co and Ni): 42 of 42 pairs go the right way. This met our marks. The order within either group wasn't tested. Which way HfO2's phases move with more Y, Sr, Ba, Mg or Ce, against experiment: 5 of 6 go the right way. This met our marks. The wrong one is Mg's."], "members": [{"member": "n = 0 (Hf32O64)", "r²SCAN+rVV10": -44.2, "r²SCAN": -61.7, "PBEsol": -60.8, "LDA": -49.6, "HSE06": -69.3, "RPA@r²SCAN": -45.1}, {"member": "n = 1 (Hf30YNbO64)", "r²SCAN+rVV10": -40.5, "r²SCAN": -57.5, "PBEsol": -57.2, "LDA": -46.2, "HSE06": -65.1}, {"member": "n = 2 (Hf28Y2Nb2O64)", "r²SCAN+rVV10": -35.9, "r²SCAN": -52.8, "PBEsol": -52.9, "LDA": -41.6, "HSE06": -61.0}, {"member": "n = 4 (Hf24Y4Nb4O64)", "r²SCAN": -39.1, "PBEsol": -41.0, "HSE06": -46.9}]}, {"quantity": "the tetragonal (P4₂/nmc) phase's energy over the polar phase's, in meV per formula unit", "methods_and_checks": ["DFT, from structures that the learned potential PET-MAD proposed. Each semilocal functional has its own relaxations, and any other method is a single point on those of r²SCAN+rVV10. The nearest checks against measurements follow, for r²SCAN+rVV10. The tetragonal phase's energy over the monoclinic's at 0 K, against the heats of that change in hot HfO2 and ZrO2: 28% too high on 2 values (mark 30%); the change is 98% off. This missed our marks. Whether the dopants with which one lab found a high remanent polarisation (Y, La, Sr, Ba, Nd, Sm and Er) favour polar over monoclinic HfO2, at 6.25%, more than those with a low one (Al, Ga, In, Mg, Co and Ni): 42 of 42 pairs go the right way. This met our marks. The order within either group wasn't tested. Which way HfO2's phases move with more Y, Sr, Ba, Mg or Ce, against experiment: 5 of 6 go the right way. This met our marks. The wrong one is Mg's."], "members": [{"member": "n = 0 (Hf32O64)", "r²SCAN+rVV10": 81.3, "r²SCAN": 82.7, "PBEsol": 75.3, "LDA": 68.3, "HSE06": 77.2, "RPA@r²SCAN": 74.4}, {"member": "n = 1 (Hf30YNbO64)", "r²SCAN+rVV10": 68.4, "r²SCAN": 69.2, "PBEsol": 63.8, "LDA": 57.6, "HSE06": 63.7}, {"member": "n = 2 (Hf28Y2Nb2O64)", "r²SCAN+rVV10": 51.5, "r²SCAN": 50.4, "PBEsol": 48.4, "LDA": 43.3, "HSE06": 45.0}, {"member": "n = 4 (Hf24Y4Nb4O64)", "r²SCAN": 8.9, "PBEsol": 9.9, "HSE06": 3.1}]}, {"quantity": "the polar phase's gap, in eV", "methods_and_checks": ["DFT, from structures that the learned potential PET-MAD proposed. Each semilocal functional has its own relaxations, and any other method is a single point on those of r²SCAN+rVV10. The gap counts a defect's level. The nearest checks against measurements follow. The HSE06 gap, against a film of Hf0.5Zr0.5O2: 6% too high on 1 value (mark 10%). This met our marks."], "members": [{"member": "n = 0 (Hf32O64)", "r²SCAN+rVV10": 4.98, "r²SCAN": 4.98, "PBEsol": 4.38, "LDA": 4.37, "HSE06": 6.14, "G₀W₀@r²SCAN": 6.47}, {"member": "n = 1 (Hf30YNbO64)", "r²SCAN+rVV10": 3.53, "r²SCAN": 3.54, "PBEsol": 3.12, "LDA": 3.14, "HSE06": 4.64}, {"member": "n = 2 (Hf28Y2Nb2O64)", "r²SCAN+rVV10": 3.55, "r²SCAN": 3.55, "PBEsol": 3.13, "LDA": 3.16, "HSE06": 4.66}, {"member": "n = 4 (Hf24Y4Nb4O64)", "r²SCAN+rVV10": 3.45, "r²SCAN": 3.47, "PBEsol": 3.04, "LDA": 3.04, "HSE06": 4.54}], "agreement": {"margin": 0.03, "all methods": {"on_each_member's_sign": {"agree": 4, "disagree": 0}, "on_each_pair's_order": {"agree": 5, "disagree": 0, "too_close_to_tell": 1}}, "r²SCAN against r²SCAN+rVV10": {"on_each_member's_sign": {"agree": 4, "disagree": 0}, "on_each_pair's_order": {"agree": 5, "disagree": 0, "too_close_to_tell": 1}, "mean_difference": 0.0075, "mean_absolute_difference_as_percent_of_the_mean_size": 0.2, "mean_absolute_difference_in_changes_between_members_as_percent_of_their_mean_size": 1.5}, "PBEsol against r²SCAN+rVV10": {"on_each_member's_sign": {"agree": 4, "disagree": 0}, "on_each_pair's_order": {"agree": 5, "disagree": 0, "too_close_to_tell": 1}, "mean_difference": -0.46, "mean_absolute_difference_as_percent_of_the_mean_size": 11.9, "mean_absolute_difference_in_changes_between_members_as_percent_of_their_mean_size": 12.6}, "LDA against r²SCAN+rVV10": {"on_each_member's_sign": {"agree": 4, "disagree": 0}, "on_each_pair's_order": {"agree": 5, "disagree": 0, "too_close_to_tell": 1}, "mean_difference": -0.45, "mean_absolute_difference_as_percent_of_the_mean_size": 11.6, "mean_absolute_difference_in_changes_between_members_as_percent_of_their_mean_size": 14.8}, "HSE06 against r²SCAN+rVV10": {"on_each_member's_sign": {"agree": 4, "disagree": 0}, "on_each_pair's_order": {"agree": 5, "disagree": 0, "too_close_to_tell": 1}, "mean_difference": 1.12, "mean_absolute_difference_as_percent_of_the_mean_size": 28.8, "mean_absolute_difference_in_changes_between_members_as_percent_of_their_mean_size": 4.6}}}, {"quantity": "the barrier to uniform reversal by the tetragonal structure, in meV per formula unit", "methods_and_checks": ["DFT, from structures that the learned potential PET-MAD proposed. Each semilocal functional has its own relaxations, and any other method is a single point on those of r²SCAN+rVV10. A barrier is its top over the starting state, so it leaves out the larger climb from any lower structure on the way. Barriers have no measured values. The nearest checks against measurements follow, for r²SCAN+rVV10. The steepest slope of a uniform reversal's energy against its polarisation, on the route where it's least, against the coercive fields along c of (111) HfO2 films with Ce, Y or Zr: 7.7 times as large on 5 values (mark 50%). This missed our marks. Films switch by nuclei and moving walls."], "members": [{"member": "n = 0 (Hf32O64)", "r²SCAN+rVV10": 85.6, "r²SCAN": 84.6, "PBEsol": 79.8, "LDA": 78.9, "HSE06": 80.2, "RPA@r²SCAN": 83.9}, {"member": "n = 1 (Hf30YNbO64)", "r²SCAN+rVV10": 75.0, "r²SCAN": 73.4, "PBEsol": 70.2, "LDA": 70.1, "HSE06": 68.7}, {"member": "n = 2 (Hf28Y2Nb2O64)", "r²SCAN+rVV10": 66.7, "r²SCAN": 63.7, "PBEsol": 62.8, "LDA": 60.2, "HSE06": 58.9}, {"member": "n = 4 (Hf24Y4Nb4O64)", "r²SCAN+rVV10": 50.0, "r²SCAN": 46.8, "PBEsol": 48.4, "LDA": 49.5, "HSE06": 43.6}], "agreement": {"margin": 2.0, "all methods": {"on_each_member's_sign": {"agree": 4, "disagree": 0}, "on_each_pair's_order": {"agree": 6, "disagree": 0}}, "r²SCAN against r²SCAN+rVV10": {"on_each_member's_sign": {"agree": 4, "disagree": 0}, "on_each_pair's_order": {"agree": 6, "disagree": 0}, "mean_difference": -2.2, "mean_absolute_difference_as_percent_of_the_mean_size": 3.2, "mean_absolute_difference_in_changes_between_members_as_percent_of_their_mean_size": 7.0}, "PBEsol against r²SCAN+rVV10": {"on_each_member's_sign": {"agree": 4, "disagree": 0}, "on_each_pair's_order": {"agree": 6, "disagree": 0}, "mean_difference": -4.03, "mean_absolute_difference_as_percent_of_the_mean_size": 5.8, "mean_absolute_difference_in_changes_between_members_as_percent_of_their_mean_size": 11.7}, "LDA against r²SCAN+rVV10": {"on_each_member's_sign": {"agree": 4, "disagree": 0}, "on_each_pair's_order": {"agree": 6, "disagree": 0}, "mean_difference": -4.65, "mean_absolute_difference_in_changes_between_members_as_percent_of_their_mean_size": 17.5}, "HSE06 against r²SCAN+rVV10": {"on_each_member's_sign": {"agree": 4, "disagree": 0}, "on_each_pair's_order": {"agree": 6, "disagree": 0}, "mean_difference": -6.47, "mean_absolute_difference_as_percent_of_the_mean_size": 9.3, "mean_absolute_difference_in_changes_between_members_as_percent_of_their_mean_size": 6.3}}}, {"quantity": "the barrier to uniform reversal across the cation planes, in meV per formula unit", "methods_and_checks": ["DFT, from structures that the learned potential PET-MAD proposed. Each semilocal functional has its own relaxations, and any other method is a single point on those of r²SCAN+rVV10. A barrier is its top over the starting state, so it leaves out the larger climb from any lower structure on the way. Barriers have no measured values. The nearest checks against measurements follow, for r²SCAN+rVV10. The steepest slope of a uniform reversal's energy against its polarisation, on the route where it's least, against the coercive fields along c of (111) HfO2 films with Ce, Y or Zr: 7.7 times as large on 5 values (mark 50%). This missed our marks. Films switch by nuclei and moving walls."], "members": [{"member": "n = 0 (Hf32O64)", "r²SCAN+rVV10": 167.7, "r²SCAN": 182.0, "PBEsol": 170.5, "LDA": 166.2, "HSE06": 200.1, "RPA@r²SCAN": 180.2}, {"member": "n = 1 (Hf30YNbO64)", "r²SCAN+rVV10": 162.5, "r²SCAN": 176.1, "PBEsol": 162.3, "LDA": 158.1, "HSE06": 193.0}, {"member": "n = 2 (Hf28Y2Nb2O64)", "r²SCAN+rVV10": 156.2, "r²SCAN": 169.0, "PBEsol": 157.8, "LDA": 155.3, "HSE06": 185.7}, {"member": "n = 4 (Hf24Y4Nb4O64)", "r²SCAN+rVV10": 141.3, "r²SCAN": 152.5, "PBEsol": 142.6, "LDA": 141.7, "HSE06": 168.2}], "agreement": {"margin": 2.0, "all methods": {"on_each_member's_sign": {"agree": 4, "disagree": 0}, "on_each_pair's_order": {"agree": 6, "disagree": 0}}, "r²SCAN against r²SCAN+rVV10": {"on_each_member's_sign": {"agree": 4, "disagree": 0}, "on_each_pair's_order": {"agree": 6, "disagree": 0}, "mean_difference": 13.0, "mean_absolute_difference_as_percent_of_the_mean_size": 8.3, "mean_absolute_difference_in_changes_between_members_as_percent_of_their_mean_size": 11.8}, "PBEsol against r²SCAN+rVV10": {"on_each_member's_sign": {"agree": 4, "disagree": 0}, "on_each_pair's_order": {"agree": 6, "disagree": 0}, "mean_difference": 1.38, "mean_absolute_difference_as_percent_of_the_mean_size": 0.9, "mean_absolute_difference_in_changes_between_members_as_percent_of_their_mean_size": 10.9}, "LDA against r²SCAN+rVV10": {"on_each_member's_sign": {"agree": 4, "disagree": 0}, "on_each_pair's_order": {"agree": 6, "disagree": 0}, "mean_difference": -1.6, "mean_absolute_difference_as_percent_of_the_mean_size": 1.1, "mean_absolute_difference_in_changes_between_members_as_percent_of_their_mean_size": 17.5}, "HSE06 against r²SCAN+rVV10": {"on_each_member's_sign": {"agree": 4, "disagree": 0}, "on_each_pair's_order": {"agree": 6, "disagree": 0}, "mean_difference": 29.8, "mean_absolute_difference_as_percent_of_the_mean_size": 19.0, "mean_absolute_difference_in_changes_between_members_as_percent_of_their_mean_size": 20.5}}}, {"quantity": "the barrier on the lowest free path found, in meV per formula unit", "methods_and_checks": ["DFT, from structures that the learned potential PET-MAD proposed. Each semilocal functional has its own relaxations, and any other method is a single point on those of r²SCAN+rVV10. A barrier is its top over the starting state, so it leaves out the larger climb from any lower structure on the way. On a free path the rows of atoms needn't reverse in step, so its barrier depends on the cell's size. The main method is r²SCAN+rVV10. The other methods have only the saddle that is highest in the main one. Barriers have no measured values. The nearest checks against measurements follow, for r²SCAN+rVV10. The steepest slope of a uniform reversal's energy against its polarisation, on the route where it's least, against the coercive fields along c of (111) HfO2 films with Ce, Y or Zr: 7.7 times as large on 5 values (mark 50%). This missed our marks. Films switch by nuclei and moving walls."], "members": [{"member": "n = 0 (Hf32O64)", "r²SCAN+rVV10": 60.9, "r²SCAN": 65.4, "PBEsol": 60.0, "LDA": 59.7}, {"member": "n = 1 (Hf30YNbO64)", "r²SCAN+rVV10": 58.0, "r²SCAN": 62.1, "PBEsol": 56.9, "LDA": 57.0}, {"member": "n = 2 (Hf28Y2Nb2O64)", "r²SCAN+rVV10": 57.0, "PBEsol": 55.6, "LDA": 55.1}, {"member": "n = 4 (Hf24Y4Nb4O64)", "r²SCAN+rVV10": 35.9, "r²SCAN": 32.0, "PBEsol": 35.0, "LDA": 36.1, "HSE06": 26.5}]}, {"quantity": "the polarisation that reverses by the tetragonal structure, in μC/cm²", "methods_and_checks": ["DFT, from structures that the learned potential PET-MAD proposed. Each semilocal functional has its own relaxations, and any other method is a single point on those of r²SCAN+rVV10. The nearest checks against measurements follow, for r²SCAN+rVV10. The polarisation by the tetragonal route, against spontaneous ones inferred from Y-doped HfO2 films: 12% off on 3 values (mark 20%). This met our marks. That polarisation, against √3 times the remanent one of (111) HfO2 films with Ce, Y or Zr: 2.1 times as large on 5 values (mark 20%); the changes are 46% off; 2 of 2 go the right way. This missed our marks. A remanent value counts only the part of a film that is polar and switches."], "members": [{"member": "n = 0 (Hf32O64)", "r²SCAN+rVV10": 53.9, "r²SCAN": 52.2, "PBEsol": 54.4, "LDA": 56.9}, {"member": "n = 1 (Hf30YNbO64)", "r²SCAN+rVV10": 53.8, "r²SCAN": 51.7, "PBEsol": 54.2, "LDA": 56.7}, {"member": "n = 2 (Hf28Y2Nb2O64)", "r²SCAN+rVV10": 53.8, "r²SCAN": 51.6, "PBEsol": 54.1, "LDA": 56.6}, {"member": "n = 4 (Hf24Y4Nb4O64)", "r²SCAN+rVV10": 53.6, "r²SCAN": 50.9, "PBEsol": 53.9, "LDA": 56.5}], "agreement": {"margin": 0.3, "all methods": {"on_each_member's_sign": {"agree": 4, "disagree": 0}, "on_each_pair's_order": {"agree": 0, "disagree": 0, "too_close_to_tell": 6}}, "r²SCAN against r²SCAN+rVV10": {"on_each_member's_sign": {"agree": 4, "disagree": 0}, "on_each_pair's_order": {"agree": 0, "disagree": 0, "too_close_to_tell": 6}, "mean_difference": -2.17, "mean_absolute_difference_as_percent_of_the_mean_size": 4.0, "mean_absolute_difference_in_changes_between_members_as_percent_of_their_mean_size": null}, "PBEsol against r²SCAN+rVV10": {"on_each_member's_sign": {"agree": 4, "disagree": 0}, "on_each_pair's_order": {"agree": 0, "disagree": 0, "too_close_to_tell": 6}, "mean_difference": 0.375, "mean_absolute_difference_as_percent_of_the_mean_size": 0.7, "mean_absolute_difference_in_changes_between_members_as_percent_of_their_mean_size": null}, "LDA against r²SCAN+rVV10": {"on_each_member's_sign": {"agree": 4, "disagree": 0}, "on_each_pair's_order": {"agree": 0, "disagree": 0, "too_close_to_tell": 6}, "mean_difference": 2.9, "mean_absolute_difference_as_percent_of_the_mean_size": 5.4, "mean_absolute_difference_in_changes_between_members_as_percent_of_their_mean_size": null}}}, {"quantity": "the polarisation that reverses across the cation planes, in μC/cm²", "methods_and_checks": ["DFT, from structures that the learned potential PET-MAD proposed. Each semilocal functional has its own relaxations, and any other method is a single point on those of r²SCAN+rVV10. The nearest checks against measurements follow, for r²SCAN+rVV10. The polarisation by the tetragonal route, against spontaneous ones inferred from Y-doped HfO2 films: 12% off on 3 values (mark 20%). This met our marks. That polarisation, against √3 times the remanent one of (111) HfO2 films with Ce, Y or Zr: 2.1 times as large on 5 values (mark 20%); the changes are 46% off; 2 of 2 go the right way. This missed our marks. A remanent value counts only the part of a film that is polar and switches."], "members": [{"member": "n = 0 (Hf32O64)", "r²SCAN+rVV10": 68.2, "r²SCAN": 69.3, "PBEsol": 67.7}, {"member": "n = 1 (Hf30YNbO64)", "r²SCAN+rVV10": 68.0, "r²SCAN": 69.3, "PBEsol": 67.7, "LDA": 67.3}, {"member": "n = 2 (Hf28Y2Nb2O64)", "r²SCAN+rVV10": 67.7, "r²SCAN": 69.2, "PBEsol": 67.5, "LDA": 67.1}, {"member": "n = 4 (Hf24Y4Nb4O64)", "r²SCAN+rVV10": 67.5, "r²SCAN": 69.4, "LDA": 66.8}]}]}